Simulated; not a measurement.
{"formula": "V2O3(SeO3)2", "space_group": "P2_1/c", "property": "point defect", "of": {"defect": "interstitial V"}, "method": {"name": "r²SCAN+rVV10 supercell at one k-point, searched from several starting structures in PBEsol, relaxed in VASP, given its energies by single points in our DFT code, corrected for its size, and set against HSE06's band edges", "program": "VASP 6.6.1 for the supercells' structures, with our DFT code for their energies, our DFT code for the band edges and the permittivity, and pydefect 0.10.1 for the correction", "known_error": "This sort of defect wasn't checked systematically, but donors' levels deeper than 0.1 eV were 0.4 eV from measured ones on average, and anion vacancies' 0.6 eV; formation energies were 0.5 eV off for Schottky and Frenkel pairs, nearly all in halides, and a like calculation of neutral oxygen vacancies was 0.8 eV off. All those tests but the oxygen vacancies' had VASP's energies for the supercells, and not our DFT code's. The cells weren't relaxed again in our DFT code, which would usually change the energies only slightly. A capture's relaxation and emission peak are more sensitive to that."}, "notes": ["Charges from +5 to +1 were calculated, in a supercell of 104 atoms whose images lie 9.9 Å apart. There, at one mean-value k-point, away from Γ, VASP relaxed 28 defect structures with PBEsol, and then, with r²SCAN+rVV10, the best at each charge that the defect held. A relaxation stops, often at its first step in the second functional, once it is predicted to gain under 4 meV more in the first or 8 meV in the second, and that gain is counted. One that runs out of steps may have up to 50 meV left. The size correction (after Kumagai and Oba) uses a static permittivity of 5 to 26 by axis.", "The remaining notes are on the crystal's structure and ground state.", "In our tests on thirteen oxides of pentavalent V, the gap in r²SCAN was from 13% narrower than the measured one to 30% wider, and more often wider."], "caution": "Some of these results are doubtful; see the notes after them.", "values": {"host_band_gap_eV": 3.3, "stable_charges": [5, 4, 3, 2, 1], "further_charges_may_be_stable": true, "transition_levels": [{"charges": "+5/+4", "above_valence_band_eV": 0.76, "below_conduction_band_eV": 2.54}, {"charges": "+4/+3", "above_valence_band_eV": 1.24, "below_conduction_band_eV": 2.06}, {"charges": "+3/+2", "above_valence_band_eV": 1.92, "below_conduction_band_eV": 1.39}, {"charges": "+2/+1", "above_valence_band_eV": null, "below_conduction_band_eV": null}], "formation_energy_with_fermi_level_at_valence_band_top_eV": {"+5": -6.32, "+4": -5.56, "+3": -4.32, "+2": -2.4, "+1": null}, "formation_energy_with_fermi_level_in_mid_gap_eV": 0.63, "growth_for_these_energies": {"favours_the_defect": "most", "chemical_potentials_from_elements_at_0_K_eV": {"V": -5.8}, "in_equilibrium_with": ["elemental Se", "solid V₂O₅ from our own calculations"]}, "opposite_growth": {"chemical_potentials_from_elements_at_0_K_eV": {"V": -6.15}, "in_equilibrium_with": ["O₂ gas at 1000 K and 1 bar", "solid (VO)₂(SeO₃)₃ from the Materials Project"], "adds_to_formation_energy_eV": 0.35}, "unpaired_electrons": {"+5": 0, "+4": 1, "+3": 2, "+2": 3}, "capture_of_a_carrier": {"charge_before": 2, "captures": "hole", "zero_phonon_line_eV": 1.92, "relaxation_energy_eV": 0.58, "mean_phonon_energy_meV": 78, "huang_rhys_factor": 7.4, "classical_barrier_to_nonradiative_capture_eV": 0.77, "emission_peak_if_radiative_eV": 1.34, "emission_width_at_300_K_eV": 0.53}}, "structure": {"cell": {"a": 7.046, "b": 7.008, "c": 13.91, "beta": 101.2}, "sites": [["V", "4e", 0.0385, 0.1688, 0.4253], ["V", "4e", 0.388, 0.1286, 0.6313], ["Se", "4e", 0.0435, 0.72, 0.3581], ["Se", "4e", 0.4016, 0.6787, 0.6266], ["O", "4e", 0.0643, 0.537, 0.8412], ["O", "4e", 0.0918, 0.6967, 0.4829], ["O", "4e", 0.1708, 0.1707, 0.8932], ["O", "4e", 0.1864, 0.0618, 0.5305], ["O", "4e", 0.2023, 0.7355, 0.1656], ["O", "4e", 0.2025, 0.1924, 0.1654], ["O", "4e", 0.4672, 0.0974, 0.766], ["O", "4e", 0.4717, 0.7281, 0.4073], ["O", "4e", 0.4924, 0.1029, 0.3867]], "relaxed_in": "r²SCAN+rVV10", "starting_structure": "a calculated one from the Materials Project"}, "ground_state": {"method": "r²SCAN+rVV10", "program": "our DFT code", "energy_above_hull_meV_per_atom": 0, "magnetic_order": "none"}, "notes_on_the_results": {"notes": ["Aligned by the mean electrostatic potential, HSE06's valence-band top lies 0.55 eV below r²SCAN+rVV10's, and its conduction-band bottom 0.56 eV above r²SCAN+rVV10's, whose gap is 2.20 eV with the supercell's settings. Unless it is said below, a deep level stays put while those edges move, so its depth changes by that edge's shift.", "The formation energies and levels are from single points in our DFT code with r²SCAN+rVV10, at the same k-point, on the structures that VASP relaxed: the perfect cell's and the defect's at charges of +5, +4, +3, +2 and +1. The elements' energies are our DFT code's too, as the chemical potentials are. The structures, the spins, the orbitals that decide which states count, the band masses and the relaxation that follows a capture are VASP's. So are r²SCAN's own gap and band edges above, and the energy by which the perfect crystal traps a carrier, which therefore compares only roughly with the energies here.", "The level (+2/+1) isn't given: a further electron may well be held like the one before it, but this method can't show how deeply. It isn't known whether the defect can turn negative.", "At a charge of +3, with two unpaired electrons and 77% of the atoms' spin on one V, it has 6 O at 1.90 to 2.15 Å. At a charge of +2, with three unpaired electrons and 82% of the atoms' spin on two V, it has 6 O at 1.89 to 2.19 Å. At a charge of +4, with one unpaired electron and 81% of the atoms' spin on one V, it has 6 O at 1.81 to 2.02 Å, and one O atom has moved 0.8 Å towards it. At a charge of +5, it has 5 O at 1.75 to 1.98 Å, and one O atom has moved 0.8 Å towards it.", "From its element at 0 K, whatever else that would form, it costs 5.80 eV less.", "At a charge of +2 the defect can capture a hole from the valence-band top, which frees 1.92 eV. The atoms then move, by 1.5 amu^½ Å in mass-weighted distance, and give 0.58 eV to phonons, so the emission peaks at 1.34 eV. Of that relaxation, 0.26 eV is the correction for the cell's size, mostly for the ions' polarisation beyond it. The motion and its forces are only those within the cell. By the forces that set off that motion, the phonons' mean energy is 78 meV, and so the Huang–Rhys factor is 7.4. That makes the band 0.50 eV wide at half its height in the cold, and 0.53 eV at 300 K. The two states' parabolas cross 0.77 eV up, which is the classical barrier to capture without light. Any error in HSE06's gap passes into these energies. Stiff modes rule the phonons' mean energy, so the Huang–Rhys factor is a lower bound. This isn't the light of a transition within V's own d or f shells, which wasn't calculated. The hole is taken from its band's edge, though by this method it first traps itself in this crystal, by 0.55 eV, which would lower the zero-phonon line by as much. In our tests in GaN, this method's emission peaks were 0.15 to 0.9 eV too low.", "Where V has a partly filled d or f shell, its levels are less sure, since r²SCAN misplaces such a shell. At a charge of +5 the correction for the cell's size is 3.7 eV. It takes the charge as a point, and hasn't been tested here at so high a charge, so what rests on that state is less sure than usual.", "These further numbers aren't settled. By r²SCAN+rVV10's own states, at +5, +4, +3, +2 and +1, (+2/+1) lies 0.46 eV inside the conduction band.", "Whether a charge more negative than +1 is stable isn't known, since that turns on an energy that this method can't give.", "These numbers aren't settled, and are only for information. With the Fermi level at the valence-band top, the formation energy came out at 0.65 eV or less at a charge of +1 and 3.73 eV or less at 0. A bound isn't a run's energy, but that of the next charge with a weakly bound carrier added.", "O₂ is taken as no richer than at 1000 K and 1 bar, and all else is at 0 K. With the Fermi level less than 1.44 eV above the valence-band top its energy is below zero, so it would form until it had pushed the Fermi level back.", "The size correction reaches 3.7 eV, so the energy at a charge of +5, +4 and +3 is less sure. Only its likeliest places were calculated, so a lower one may have been missed. Only the nearest neighbours are listed, so longer bonds may be left out. In such a compound of V, HSE06's gap may be too wide as well as too narrow, and the levels' depths err with it. The edges' error also passes into the formation energies of charged states, and of those with a shallow or localised carrier.", "The remaining notes are on the crystal's structure and ground state.", "Learned potentials relaxed some other structures of this formula and put them higher, and DFT didn't calculate them, so one may still be lower."]}, "run_times": {"this_property": ["Our DFT code, r²SCAN single point, 2 runs (52 atoms): 10 s (18 k-points) and 24 s (72 k-points) on 16 vCPUs (AMD EPYC).", "Our DFT code, r²SCAN single point with band energies, 3 runs (52 atoms): from 13 s (18 k-points, bands at 5 k-points) to 37 s (18 k-points, bands at 66 k-points) on 16 vCPUs (AMD EPYC), summing to 64 s.", "Our DFT code, HSE06 single point (52 atoms, 18 k-points): 4.8 min on 32 vCPUs (AMD EPYC).", "Our DFT code, r²SCAN DFPT Γ-point phonons, permittivity and Born charges with their ground state (52 atoms, 24 k-points, further k-points of its own for the field's response): 5.8 min on 16 vCPUs (AMD EPYC).", "pydefect, finite-size charge corrections, 37 runs: 2 to 4 s each on 4 vCPUs (AMD EPYC), summing to 2.0 min.", "Our DFT code, r²SCAN+rVV10 single point, 6 runs (1 k-point): from 43 s (104 atoms) to 3.9 min (105 atoms, spin-polarised, charged cell) on 4 vCPUs (Intel Xeon), summing to 12 min.", "Our DFT code, r²SCAN+rVV10 single point with band energies (52 atoms, 32 k-points, bands at 4 k-points): 68 s on 4 vCPUs (Intel Xeon).", "Its runs, timed or not, include those on the perfect crystal, and any on an element, but not those behind its hull of competing phases."]}}